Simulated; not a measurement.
{"formula": "Ba2ZnN2", "space_group": "I4/mmm", "property": "point defect", "of": {"defect": "Zn on N's site"}, "method": {"name": "HSE06 supercell at one k-point, with the atoms held where r²SCAN left them after a search in PBEsol, and corrected for its size", "program": "VASP 6.6.1, with our DFT code for the band gap and the permittivities, and pydefect 0.10.1 for the correction"}, "notes": ["Charges from +3 to −3 were calculated, in a supercell of 60 atoms whose images lie 11.8 Å apart. There, at one mean-value k-point, away from Γ, VASP relaxed 21 defect structures with PBEsol, and then, with r²SCAN, the best at each charge that the defect held. A relaxation stops, often at its first step in the second functional, once it is predicted to gain under 4 meV more in the first or 8 meV in the second, and that gain is counted. One that runs out of steps may have up to 50 meV left. The size correction (after Kumagai and Oba) uses a static permittivity of 23 to 32 by axis.", "VASP then ran HSE06 on six of the defect's structures and on the perfect cell, with the atoms held. Those are the states that were stable in r²SCAN or might become so, and the hybrid hasn't tested any other charge. The valence-band top is the perfect cell's highest level, moved by r²SCAN's step from its k-point to the true top, and the gap of 1.3 eV is HSE06's by our DFT code."], "caution": "Some of these results are doubtful; see the notes after them.", "structure": {"cell": {"a": 4.175, "c": 12.904}, "sites": [["Ba", "4e", 0, 0, 0.3444], ["Zn", "2a", 0, 0, 0], ["N", "4e", 0, 0, 0.1409]], "relaxed_in": "r²SCAN", "starting_structure": "a measured one from the Crystallography Open Database"}, "values": {"host_band_gap_eV": 1.28, "stable_charges": null, "transition_levels": [{"charges": "+3/+2", "above_valence_band_eV": 0.57, "below_conduction_band_eV": 0.7}, {"charges": "+2/+1", "above_valence_band_eV": 0.83, "below_conduction_band_eV": 0.45}]}, "ground_state": {"method": "r²SCAN", "program": "our DFT code", "energy_above_hull_meV_per_atom": 0, "magnetic_order": "none"}, "notes_on_the_results": {"notes": ["A charge of −1 isn't counted, since its last carriers may belong to the host, and stay near the defect only in so small a cell. But it may be a real state of the defect.", "As the Fermi level rises through the gap, the defect's charge seems to go from +3 to +2, then +1, then −1. (+3/+2) lies 0.57 eV above the valence-band top and 0.70 eV below the conduction-band bottom. (+2/+1) lies 0.83 eV above the valence-band top and 0.45 eV below the conduction-band bottom. (+1/−1) isn't settled, and came out 1.22 eV above the valence-band top and 0.05 eV below the conduction-band bottom. It takes more than one electron at once, but there the charge 0 lies 0.02 eV higher, so near that a negative U isn't shown.", "Counting from the valence-band top, the study from r²SCAN's energies, in the same gap, has (+3/+2) at 0.62 eV; (+2/+1) at 0.86 eV; (+1/0) at 1.19 eV. Not all of that study's levels are settled.", "At a charge of −1, with two unpaired electrons and 34% of the atoms' spin on two Zn and two Ba, it has 1 Zn at 2.25 Å and 5 Ba at 3.05 to 3.15 Å, where N had 1 Zn at 1.82 Å and 5 Ba at 2.63 to 2.96 Å. At a charge of +1, it has 1 N at 1.96 Å and 1 Zn at 2.36 Å, where N had 1 Zn at 1.82 Å and 1 Ba at 2.63 Å (of which 1 Ba is now 4.20 Å away and 1 Zn is now 2.40 Å away), and lies 2.5 Å off the site. At a charge of +2, with one unpaired electron and 60% of the atoms' spin on two N and two Zn, it has 1 N at 1.90 Å, where N had 1 Zn at 1.82 Å and 1 Ba at 2.63 Å (of which 1 Ba is now 4.01 Å away and 1 Zn is now 2.33 Å away), and lies 2.3 Å off the site. At a charge of +3, it has 1 N at 1.85 Å, where N had 1 Zn at 1.82 Å and 1 Ba at 2.63 Å (of which 1 Ba is now 3.68 Å away and 1 Zn is now 2.27 Å away), and lies 2.0 Å off the site, and 2 Ba atoms have moved 0.7 Å away from the defect's site.", "Not every starting structure settled in the search for a distortion that traps an electron at a charge of +1, so a lower state at a charge of 0 may have been missed.", "No charge more positive than +3 was calculated, though it may reach one, so a level may be missing. Each charge's spin was chosen at a k-point that splits degenerate levels, and in PBEsol unless another came close there, so a higher one may be the true one. At a charge of +1, +2 and +3 it has moved so far that it is really an interstitial beside a vacancy. Only the nearest neighbours are listed, so longer bonds may be left out.", "The remaining notes are on the crystal's structure and ground state.", "At its size, the gap in r²SCAN is typically 20 to 40% too narrow, by our tests, and can be under half the real one."], "on_the_method": {"known_error": "This sort of defect wasn't checked systematically, but donors' levels deeper than 0.1 eV were 0.3 eV from measured ones on average, and anion vacancies' 0.5 eV."}}, "run_times": {"this_property": ["Our DFT code, r²SCAN single point (5 atoms, 100 k-points): 3 s on 4 vCPUs (Intel Xeon 6975P-C).", "Our DFT code, HSE06 single point with band energies (5 atoms, 147 k-points, bands at 1 k-point): 31 s on 16 vCPUs (AMD EPYC).", "Our DFT code, r²SCAN single point with band energies (5 atoms, 147 k-points, bands at 4 k-points): 6 s on 4 vCPUs (AMD EPYC).", "Our DFT code, r²SCAN DFPT Γ-point phonons, permittivity and Born charges with their ground state (5 atoms, 400 k-points, further k-points of its own for the field's response): 21 s on 16 vCPUs (AMD EPYC).", "pydefect, finite-size charge corrections, 29 runs: 2 to 4 s each on 4 vCPUs (AMD EPYC), summing to 73 s.", "Its runs, timed or not, include those on the perfect crystal, and the semilocal search for the defect's structures."]}}